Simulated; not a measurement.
{"stack_from_the_bottom_up": "W-terminated WC(0001) | Ru(0001)", "subject": "The electrical resistance and the adhesion of a clean, sharp join of two conductors, as at the floor of a via in a chip's wiring.", "series": ["Sharp joins with W-terminated WC(0001) (what changes is the other conductor, and with it the match of the lattices)", "Sharp joins with Ru(0001) (what changes is the other conductor, and with it the match of the lattices)"], "method": {"structure": "Plane-wave PAW r²SCAN in our DFT code, at 0 K, with a smooth cutoff centred on 450 eV and no spin–orbit coupling. The slab has 171 atoms and 98 Å², with vacuum beyond it and a dipole correction. Its crystals share one plane lattice, at which each bulk was relaxed along the normal. Each lead's outer planes keep that bulk's spacing, and the upper ones move as one block. The rest was relaxed with 8 k-points in the plane and 0.2 eV of Gaussian smearing, without spin.", "search": "The learned potentials PET-MAD-XS and PET-MAD proposed forms, in 360 relaxations and short anneals. Those varied each crystal's translation and twin, and the number of each lead's atoms at its face (by whole formula units), which come from or go to its bulk. 2 of 2 independent searches ended within 0.01 J/m² of PET-MAD's lowest. r²SCAN relaxed 5 forms, and the lowest that kept both leads' crystals whole is given. The faces, their terminations and orientation, and the repeat were chosen, and not searched. The interfaces were kept sharp, so mixing and reaction weren't tried.", "resistance": "Landauer transmission at zero bias between two semi-infinite perfect crystals, from plane-wave PAW DFT in our DFT code, in r²SCAN, PBEsol, LAK (the meta-GGA of Lebeda, Aschebrock and Kümmel) and PBEsol+SOC (with spin–orbit coupling), all on one structure. The junction's potential comes from a slab of 371 atoms, with about 15 Å or more of each crystal, k-points that span 57 Å or more, Fermi–Dirac occupations at 300 K and no search for lower electronic states. Each crystal's potential comes from a bulk run of its own. The plane waves fade out smoothly around 450 eV in r²SCAN, 390 eV in PBEsol, 570 eV in LAK and 390 eV in PBEsol+SOC. The conductance per area, G, is averaged over the electrons' energies at 300 K, with the atoms at rest, and is summed over 52 inequivalent k-points in r²SCAN, on a fixed mesh of 10×10. With G₁ and G₂ the perfect crystals' ballistic conductances, the specific resistance is 1/G − (1/G₁ + 1/G₂)/2, a formula that takes the arriving electrons' directions to be randomised. 1 fΩ m² is 10⁻¹⁵ Ω m².", "adhesion": "The work of adhesion parts two materials. A bare lead is left with a perfect, pure face, for which any atoms come from or go to its bulk. Each half keeps the stack's plane lattice, and was shaken and relaxed by r²SCAN, with no search for reconstructions. The energies are single points with 16 k-points and 0.15 eV of smearing, extrapolated to none, each with a search for lower electronic states, which tries other magnetic orders in r²SCAN only. PBEsol and RPBE use r²SCAN's structures, scaled evenly to their own mean volume of the two leads."}, "checks_and_errors": {"resistance": "This method missed its lab check. On sharp joins of 27 pairs of elemental metals, the main method differed from the resistances measured in cold, mostly sputtered multilayers by a factor of 1.8 on average, with 16 too high, and several off by over threefold. A magnet counted by a quarter of the sum of its two spins' resistances. Without the 4 pairs that mix most in those samples the mean factor was 1.6. Where two pairs' measurements differ by over 75%, it ordered them rightly 83% of the time. Through a layer of h-BN it was many orders of magnitude under the one measurement, whose transferred sheet may not have been in clean contact. We found no usable measurement for a conducting liner, a residue or a compound's join. As a second code, SIESTA with TBtrans repeated 88 of our smaller junctions in PBEsol, on the same structures and by the same formula. Of those, 53 had a liner or residue, and 81 were drawn at random. It gave no result on 2 more. It hadn't finished 2 more. Our DFT code's whole resistance differed from SIESTA's by a median 1.9%, and by at most 17%.", "adhesion": "Works of adhesion missed our lab check, on 12 similar pairs, nearly all with Cu. Clean cells at 0 K differed from the measurements, most of which were made hot, by 99% of their size on average (10 too high).", "our_tests_of_these_stacks": "In 12 stacks, longer leads with refined k-points moved the resistance by under 4%, but by 9% through graphene. In eight, denser k-points moved the work by under 1%. Relaxing 4 Å more of each lead moved the work by up to 3%, and the resistance by up to 4% in six joins and by 5, 9 and 21% through three crystalline films. In 12 joins drawn at random, a search of twice the effort from another seed found a form over 0.01 J/m² lower once, by 0.02 J/m². Another orientation can change both values far more. ", "limits": "A real join is often rough, mixed or contaminated. A small repeat has no widely spaced misfit dislocations, and fixes the crystals' orientation and strain."}, "layers_in_r²SCAN": {"lower WC": {"crystal": "WC type", "surface_cells": 13, "principal_strains_in_the_plane_percent": [1.5, 1.5], "strain_along_the_normal_percent": -0.5}, "upper Ru": {"crystal": "hcp", "surface_cells": 16, "principal_strains_in_the_plane_percent": [-1.5, -1.5], "strain_along_the_normal_percent": 0.8, "least_angle_between_its_closest_rows_of_metal_atoms_and_those_of_the_crystal_below_deg": 14}, "atoms_added_to_the_lower_and_the_upper_lead's_perfect_face": [0, 0]}, "resistance": {"by_method": {"r²SCAN": {"specific_resistance_fOhm_m2": 5.38, "conductance_per_fOhm_m2": 0.1234, "perfect_crystal's_ballistic_conductance_per_fOhm_m2": {"lower WC": 0.205, "upper Ru": 1.71}, "percent_of_channels_reflected": {"lower WC": 39.8, "upper Ru": 92.8}, "percent_that_must_reflect_for_want_of_a_channel_at_the_same_wavevector_of_this_cell": {"lower WC": 0.0, "upper Ru": 88.0}, "change_in_the_resistance_on_every_other_k_point_percent": 4.2}, "PBEsol": {"specific_resistance_fOhm_m2": 4.92, "conductance_per_fOhm_m2": 0.1344, "perfect_crystal's_ballistic_conductance_per_fOhm_m2": {"lower WC": 0.224, "upper Ru": 1.71}, "percent_of_channels_reflected": {"lower WC": 40.1, "upper Ru": 92.1}, "percent_that_must_reflect_for_want_of_a_channel_at_the_same_wavevector_of_this_cell": {"lower WC": 0.0, "upper Ru": 87.0}, "program's_estimate_of_the_k_sum's_error_in_the_conductance_percent": 0.9}, "LAK": {"specific_resistance_fOhm_m2": 6.25, "conductance_per_fOhm_m2": 0.1048, "perfect_crystal's_ballistic_conductance_per_fOhm_m2": {"lower WC": 0.166, "upper Ru": 1.73}, "percent_of_channels_reflected": {"lower WC": 37.0, "upper Ru": 93.9}, "percent_that_must_reflect_for_want_of_a_channel_at_the_same_wavevector_of_this_cell": {"lower WC": 0.0, "upper Ru": 90.0}, "program's_estimate_of_the_k_sum's_error_in_the_conductance_percent": 0.8}, "PBEsol+SOC": {"specific_resistance_fOhm_m2": 5.08, "conductance_per_fOhm_m2": 0.1303, "perfect_crystal's_ballistic_conductance_per_fOhm_m2": {"lower WC": 0.218, "upper Ru": 1.68}, "percent_of_channels_reflected": {"lower WC": 40.1, "upper Ru": 92.3}, "percent_that_must_reflect_for_want_of_a_channel_at_the_same_wavevector_of_this_cell": {"lower WC": 0.0, "upper Ru": 87.0}, "change_in_the_resistance_on_every_other_k_point_percent": 0.4}}, "range_across_methods_as_percent_of_their_mean": 24.6, "what_it_adds_to_a_via_of_10_by_10_nm_in_r²SCAN_ohm": 53.8, "specific_resistance_if_the_join_scattered_every_electron_at_random_from_r²SCAN's_leads_fOhm_m2": 2.73}, "adhesion": {"lower WC | upper Ru": {"work_of_adhesion_J_m2": {"r²SCAN": 5.07, "PBEsol": 5.35, "RPBE": 4.37}, "work_functions_of_the_parted_faces_in_r²SCAN_eV": {"lower half": 5.11, "upper half": 5.02}}}, "with_copper_for_comparison": {"W-terminated WC(0001) | Cu(111)": {"specific_resistance_fOhm_m2": {"r²SCAN": 18.3, "PBEsol": 12.8, "LAK": 30.0, "PBEsol+SOC": 12.8}, "work_of_adhesion_J_m2": {"r²SCAN": 3.44, "PBEsol": 3.69, "RPBE": 2.77}}, "Cu(111) | Ru(0001)": {"specific_resistance_fOhm_m2": {"r²SCAN": 1.05, "PBEsol": 1.06, "LAK": 1.04}, "work_of_adhesion_J_m2": {"r²SCAN": 3.33, "PBEsol": 3.56, "RPBE": 2.57}}}, "bonds_and_charges_in_r²SCAN": {"lower WC | upper Ru": {"spacing_of_the_two_first_layers_A": 2.27, "their_ranges_of_heights_A": [0.02, 0.24], "pairs_of_the_two_materials": {"C-Ru": {"shortest_A": 3.59}, "W-Ru": {"shortest_A": 2.49, "within_3.48_A": {"per_nm2": 48.8, "mean_A": 2.9}}}, "atoms_at_the_interface": {"lower WC": {"W": {"atoms": 13, "mean_bader_charge_e": 1.03}}, "upper Ru": {"Ru": {"atoms": 16, "mean_bader_charge_e": -0.22}}}}, "the leads' deeper relaxed planes": {"lower WC": {"C": {"atoms": 26, "mean_bader_charge_e": -1.49}, "W": {"atoms": 13, "mean_bader_charge_e": 1.47}}, "upper Ru": {"Ru": {"atoms": 32, "mean_bader_charge_e": 0.0}}}, "net_bader_charge_e_per_nm2": {"lower WC": 3.6, "upper Ru": -3.6}}, "notes": ["In LAK: a crystal has few channels. ", "The first transmission failed in PBEsol+SOC, and was run again with other settings. In r²SCAN, PBEsol and LAK the slab has about 15 Å of each crystal, k-points that span 57 Å and Fermi–Dirac occupations at 300 K. In PBEsol+SOC the slab has about 15 Å of each crystal, k-points that span 38 Å and Fermi–Dirac occupations at 300 K."], "structure": {"about": "The relaxed slab. Its first 39 atoms and its next 32 are perfect crystal, which the lower and the upper lead continue.", "cell_A": [[10.6593, 0.0, 0.0], [-5.3297, 9.2312, 0.0], [0.0, 0.0, 33.0]], "atoms_A": [["W", 4.92, 7.574, 9.321], ["W", 9.429, 1.183, 9.321], ["W", -2.05, 4.024, 9.321], ["W", -2.87, 6.864, 9.321], ["W", 1.64, 0.473, 9.321], ["W", 0.82, 3.314, 9.321], ["W", 0.0, 6.154, 9.321], ["W", -0.82, 8.995, 9.321], ["W", 3.69, 2.604, 9.321], ["W", 2.87, 5.444, 9.321], ["W", 2.05, 8.284, 9.321], ["W", 6.56, 1.894, 9.321], ["W", 5.74, 4.734, 9.321], ["C", 0.0, 0.0, 7.911], ["C", -0.82, 2.84, 7.911], ["C", -1.64, 5.681, 7.911], ["C", -2.46, 8.521, 7.911], ["C", 2.05, 2.13, 7.911], ["C", 1.23, 4.971, 7.911], ["C", 0.41, 7.811, 7.911], ["C", 4.92, 1.42, 7.911], ["C", 4.1, 4.261, 7.911], ["C", 3.28, 7.101, 7.911], ["C", 7.79, 0.71, 7.911], ["C", 6.97, 3.55, 7.911], ["C", 6.15, 6.391, 7.911], ["W", 4.92, 7.574, 6.5], ["W", 9.429, 1.183, 6.5], ["W", -2.05, 4.024, 6.5], ["W", -2.87, 6.864, 6.5], ["W", 1.64, 0.473, 6.5], ["W", 0.82, 3.314, 6.5], ["W", 0.0, 6.154, 6.5], ["W", -0.82, 8.995, 6.5], ["W", 3.69, 2.604, 6.5], ["W", 2.87, 5.444, 6.5], ["W", 2.05, 8.284, 6.5], ["W", 6.56, 1.894, 6.5], ["W", 5.74, 4.734, 6.5], ["Ru", 1.128, 1.479, 23.674], ["Ru", 9.123, 1.479, 23.674], ["Ru", 6.458, 1.479, 23.674], ["Ru", 3.793, 1.479, 23.674], ["Ru", 2.461, 3.787, 23.674], ["Ru", -0.204, 3.787, 23.674], ["Ru", 7.79, 3.787, 23.674], ["Ru", 5.125, 3.787, 23.674], ["Ru", 3.793, 6.095, 23.674], ["Ru", 1.128, 6.095, 23.674], ["Ru", -1.537, 6.095, 23.674], ["Ru", 6.458, 6.095, 23.674], ["Ru", 5.125, 8.403, 23.674], ["Ru", 2.461, 8.403, 23.674], ["Ru", -0.204, 8.403, 23.674], ["Ru", -2.869, 8.403, 23.674], ["Ru", -0.204, 0.71, 25.822], ["Ru", 7.79, 0.71, 25.822], ["Ru", 5.125, 0.71, 25.822], ["Ru", 2.461, 0.71, 25.822], ["Ru", 1.128, 3.018, 25.822], ["Ru", -1.537, 3.018, 25.822], ["Ru", 6.458, 3.018, 25.822], ["Ru", 3.793, 3.018, 25.822], ["Ru", 2.461, 5.326, 25.822], ["Ru", -0.204, 5.326, 25.822], ["Ru", -2.869, 5.326, 25.822], ["Ru", 5.125, 5.326, 25.822], ["Ru", 3.793, 7.634, 25.822], ["Ru", 1.128, 7.634, 25.822], ["Ru", -1.537, 7.634, 25.822], ["Ru", -4.201, 7.634, 25.822], ["W", 4.969, 7.626, 14.956], ["W", 9.368, 1.228, 14.939], ["W", -2.119, 4.041, 14.956], ["W", -2.869, 6.865, 14.945], ["W", 1.558, 0.501, 14.959], ["W", 0.684, 3.416, 14.957], ["W", 0.064, 6.211, 14.959], ["W", -0.799, 8.927, 14.957], ["W", 3.669, 2.436, 14.957], ["W", 3.026, 5.509, 14.958], ["W", 2.119, 8.315, 14.94], ["W", 6.551, 1.82, 14.939], ["W", 5.757, 4.652, 14.958], ["C", 10.624, 0.023, 13.541], ["C", -0.851, 2.859, 13.546], ["C", -1.622, 5.696, 13.581], ["C", -2.481, 8.53, 13.582], ["C", 2.0, 2.159, 13.604], ["C", 1.28, 5.0, 13.604], ["C", 0.447, 7.83, 13.541], ["C", 4.92, 1.385, 13.546], ["C", 4.1, 4.203, 13.604], ["C", 3.311, 7.119, 13.547], ["C", 7.789, 0.711, 13.517], ["C", 6.968, 3.509, 13.541], ["C", 6.153, 6.369, 13.581], ["W", 4.927, 7.572, 12.145], ["W", 9.425, 1.192, 12.133], ["W", -2.052, 4.032, 12.144], ["W", -2.87, 6.865, 12.149], ["W", 1.627, 0.48, 12.151], ["W", 0.818, 3.328, 12.155], ["W", 0.011, 6.162, 12.151], ["W", -0.826, 8.989, 12.145], ["W", 3.678, 2.595, 12.155], ["W", 2.883, 5.438, 12.155], ["W", 2.059, 8.284, 12.133], ["W", 6.554, 1.886, 12.133], ["W", 5.741, 4.72, 12.15], ["C", 0.002, 0.0, 10.731], ["C", -0.819, 2.849, 10.731], ["C", -1.637, 5.686, 10.738], ["C", -2.465, 8.522, 10.738], ["C", 2.044, 2.134, 10.741], ["C", 1.235, 4.974, 10.741], ["C", 0.409, 7.809, 10.731], ["C", 4.912, 1.417, 10.731], ["C", 4.1, 4.254, 10.741], ["C", 3.286, 7.096, 10.731], ["C", 7.789, 0.71, 10.723], ["C", 6.969, 3.553, 10.731], ["C", 6.152, 6.387, 10.738], ["Ru", -0.156, 0.614, 17.174], ["Ru", 7.791, 0.711, 17.103], ["Ru", 5.134, 0.85, 17.173], ["Ru", 2.554, 0.708, 17.257], ["Ru", 1.223, 2.94, 17.343], ["Ru", -1.42, 2.94, 17.172], ["Ru", 6.516, 3.108, 17.175], ["Ru", 3.814, 3.141, 17.343], ["Ru", 2.341, 5.281, 17.343], ["Ru", -0.255, 5.247, 17.258], ["Ru", -2.883, 5.374, 17.211], ["Ru", 5.082, 5.407, 17.258], ["Ru", 3.666, 7.571, 17.17], ["Ru", 1.017, 7.638, 17.173], ["Ru", -1.576, 7.598, 17.209], ["Ru", -4.155, 7.618, 17.21], ["Ru", 1.14, 1.436, 19.405], ["Ru", 9.126, 1.447, 19.37], ["Ru", 6.485, 1.5, 19.37], ["Ru", 3.828, 1.511, 19.403], ["Ru", 2.461, 3.788, 19.469], ["Ru", -0.195, 3.741, 19.403], ["Ru", 7.826, 3.77, 19.362], ["Ru", 5.158, 3.82, 19.404], ["Ru", 3.747, 6.112, 19.403], ["Ru", 1.084, 6.108, 19.405], ["Ru", -1.54, 6.088, 19.371], ["Ru", 6.452, 6.102, 19.371], ["Ru", 5.091, 8.382, 19.362], ["Ru", 2.429, 8.417, 19.37], ["Ru", -0.207, 8.443, 19.362], ["Ru", -2.861, 8.405, 19.369], ["Ru", -0.208, 0.697, 21.523], ["Ru", 7.79, 0.71, 21.52], ["Ru", 5.133, 0.72, 21.527], ["Ru", 2.471, 0.707, 21.532], ["Ru", 1.125, 3.001, 21.55], ["Ru", -1.532, 3.006, 21.528], ["Ru", 6.471, 3.023, 21.523], ["Ru", 3.809, 3.024, 21.55], ["Ru", 2.447, 5.337, 21.55], ["Ru", -0.213, 5.318, 21.532], ["Ru", -2.871, 5.323, 21.512], ["Ru", 5.122, 5.337, 21.531], ["Ru", 3.78, 7.636, 21.527], ["Ru", 1.118, 7.643, 21.524], ["Ru", -1.534, 7.634, 21.511], ["Ru", -4.204, 7.637, 21.512]]}, "run_times": ["r²SCAN relaxation of a bulk crystal, in our DFT code (2 atoms): 11 s on 16 vCPUs (Intel Xeon).", "r²SCAN relaxation of a bulk crystal, in our DFT code (2 atoms): 7 s on 8 vCPUs (AMD EPYC).", "r²SCAN relaxation of the bulk crystals on their common plane lattice, in our DFT code (2 atoms): 13 s on 16 vCPUs (AMD EPYC).", "search for the stack's forms with the learned potentials PET-MAD-XS and PET-MAD, 2 runs (171 atoms): 981 to 1,060 s each on 16 vCPUs (AMD EPYC).", "r²SCAN relaxation of the stack, in our DFT code, 5 runs (169 to 171 atoms): 35 to 68 s each on one H100.", "r²SCAN single point of a strained bulk crystal, in our DFT code (2 atoms): 25 s on 16 vCPUs (Intel Xeon).", "r²SCAN single point, in our DFT code (171 atoms): 2,588 s on 32 vCPUs (AMD EPYC 9755).", "r²SCAN relaxation of one of the parted halves, in our DFT code, 2 runs (80 to 91 atoms): 157 to 372 s each on 16 vCPUs (Intel Xeon).", "r²SCAN single point, in our DFT code, 2 runs (80 to 91 atoms): 949 to 1,397 s each on 16 vCPUs (AMD EPYC, Intel Xeon).", "PBEsol relaxation of a bulk crystal, in our DFT code (2 atoms): 26 s on 16 vCPUs (Intel Xeon).", "PBEsol relaxation of a bulk crystal, in our DFT code (2 atoms): 10 s on 8 vCPUs (AMD EPYC).", "PBEsol single point, in our DFT code, 2 runs (80 to 91 atoms): 488 to 714 s each on 16 vCPUs (AMD EPYC, Intel Xeon).", "RPBE relaxation of a bulk crystal, in our DFT code (2 atoms): 12 s on 16 vCPUs (AMD EPYC).", "RPBE relaxation of a bulk crystal, in our DFT code (2 atoms): 7 s on 8 vCPUs (AMD EPYC).", "RPBE single point, in our DFT code, 2 runs (80 to 91 atoms): 719 to 1,307 s each on 16 vCPUs (Intel Xeon).", "PBEsol single point, in our DFT code (171 atoms): 43 s on one H100.", "RPBE single point, in our DFT code (171 atoms): 48 s on one H100.", "r²SCAN transmission in our DFT code (371 atoms): 261 s on one H100.", "PBEsol transmission in our DFT code, 2 runs (371 atoms): 222 to 1,578 s each on one H100.", "LAK transmission in our DFT code, 2 runs (371 atoms): 386 to 2,047 s each on one H100.", "transmission in our DFT code, with no result as it ran out of memory, 3 runs: 38 to 188 s each on one H100.", "PBEsol+SOC transmission in our DFT code, in which at least one calculation stopped for want of memory, 3 runs: 5 to 6 s each on 32 vCPUs (AMD EPYC, AMD EPYC 9755, Intel Xeon).", "PBEsol+SOC transmission in our DFT code (371 atoms): 1,546 s on one H100."]}